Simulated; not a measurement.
{"formula": "BaRuO3", "space_group": "P6_3/mmc", "property": "magnetic moments under pressure", "method": {"name": "r²SCAN, from cells of slightly less and more volume with the shape and atoms relaxed, at 0 K", "program": "dft", "known_error": "In our tests of r²SCAN on three strongly magnetic metals, the net moment's fall with pressure was within 12% of the measured one in two of them, but three times too small in YFe₂, and in 29 crystals whose d ln m/d ln V was 1 or more, another meta-GGA found no magnetic order in half, and typically differed by a factor of two in the rest."}, "notes": ["The remaining notes are on the crystal's structure and ground state.", "The measured crystal that matches it was made under high pressure, and may be only metastable at normal pressure.", "Without a U, r²SCAN can turn an insulating oxide or halide with moments into a metal.", "r²SCAN can give a metal moments that are too large, or that the real one lacks, and can choose the wrong order."], "caution": "The crystal's structure or ground state is in some doubt; see the notes after the results.", "structure": {"cell": {"a": 5.744, "c": 14.124}, "sites": [["Ba", "2b", 0, 0, 0.25], ["Ba", "4f", "1/3", "2/3", 0.0906], ["Ru", "2a", 0, 0, 0], ["Ru", "4f", "1/3", "2/3", 0.6564], ["O", "6h", 0.5148, 0.0296, 0.25], ["O", "12k", 0.1645, 0.329, 0.5801]], "relaxed_in": "r²SCAN", "starting_structure": "a measured one from the Crystallography Open Database"}, "values": {"log_moment_slope_with_log_volume": 0.06, "hydrostatic_bulk_modulus_GPa": 147}, "ground_state": {"method": "r²SCAN", "program": "dft", "energy_above_hull_meV_per_atom": 0, "magnetic_order": "ferromagnetic"}, "notes_on_the_results": {"notes": ["With 2% less and more volume (steps of 0.02 in ln V), and the shape and atoms relaxed, in the same magnetic order, the pressure changes by +3.09 and −2.78 GPa, which is a bulk modulus of 147 GPa. Each 1% of volume changes a by 0.33% and c by 0.34%.", "The integral of the spin density's size, which is 0.41 μB per atom, changes by −0.13% when squeezed and by +0.13% when stretched, so d ln m/d ln V is 0.06. The net moment doesn't change.", "The remaining notes are on the crystal's structure and ground state.", "The Ru ions lie on a symmetry axis and, by a rough count from the net moment, may have their d level partly filled, and no run started from a Jahn–Teller distortion that alternates from ion to ion. So r²SCAN could have missed a gap that needs such a distortion, or an order of the orbitals or charges.", "The ground state leaves out spin–orbit coupling, which is strong on Ru, and can change or remove the moments, and with them the order and any gap."]}, "run_times": {"this_property": ["r²SCAN relaxation in a fixed cell, 5 runs (30 atoms, 324 k-points, spin-polarised): from 49 s (1 step) to 89 s (5 steps) on 16 vCPUs (AMD EPYC), summing to 5.8 min."]}}